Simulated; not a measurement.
{"series": "Permittivity and gap: rutile TiO₂ with 1 Hf for Ti in 8 formula units, as a (001) film under biaxial strain", "what_changes": "the strain", "about": "These values are gathered from the members' own records, and the series may have further members that aren't given here. A pair of members is compared in the methods that have both. The methods disagree on it if two put it in opposite orders, each by more than any stated margin, and it's otherwise too close to tell if one is within that margin. Signs are counted likewise. A percentage is null where the mean size is within the margin. Agreement between methods doesn't show that they're right.", "quantities": [{"quantity": "1000 over the static permittivity normal to the film", "methods_and_checks": ["DFT in VASP at 0 K, in small ordered cells, from structures that the learned potential PET-MAD proposed. Each functional has its own relaxations. A ferroelectric cell's permittivity is that of one frozen domain. So a dopant or strain that makes it more polar can lower it here, and yet raise it at room temperature, by bringing the Curie point nearer. No such permittivity has a check against measurements. Of the checks against measurements that bear on such cells, r²SCAN+rVV10 passed 1 and missed 4, as the members' records say. It missed the check of changes with doping and alloying. A doped cell is one arrangement in one shape of cell, either of which can decide the sign of a change. Undoped rutile TiO₂ is much too soft here. Its permittivity in r²SCAN+rVV10 is about 270 along a and 440 along c, against a measured 90 and 167 at room temperature, and 115 and 251 at 4 K (Samara and Peercy). So it probably turns polar too readily with strain or dopants. In PBEsol even the stress-free crystal distorts, by its vibration at (½, ½, ¼), which the real one doesn't."], "agreement": {"margin": 0.3, "all methods": {"on_each_pair's_order": {"agree": 1, "disagree": 0, "too_close_to_tell": 2}}}}, {"quantity": "1000 over the mean static permittivity", "methods_and_checks": ["DFT in VASP at 0 K, in small ordered cells, from structures that the learned potential PET-MAD proposed. Each functional has its own relaxations. A ferroelectric cell's permittivity is that of one frozen domain. So a dopant or strain that makes it more polar can lower it here, and yet raise it at room temperature, by bringing the Curie point nearer. No such permittivity has a check against measurements. Of the checks against measurements that bear on such cells, r²SCAN+rVV10 passed 1 and missed 4, as the members' records say. It missed the check of changes with doping and alloying. A doped cell is one arrangement in one shape of cell, either of which can decide the sign of a change. Undoped rutile TiO₂ is much too soft here. Its permittivity in r²SCAN+rVV10 is about 270 along a and 440 along c, against a measured 90 and 167 at room temperature, and 115 and 251 at 4 K (Samara and Peercy). So it probably turns polar too readily with strain or dopants. In PBEsol even the stress-free crystal distorts, by its vibration at (½, ½, ¼), which the real one doesn't."], "agreement": {"margin": 0.3, "all methods": {"on_each_pair's_order": {"agree": 0, "disagree": 1, "too_close_to_tell": 2}}}}, {"quantity": "the permittivity between fields of ±1 MV/cm normal to the film", "methods_and_checks": ["DFT in VASP at 0 K, in small ordered cells, from structures that the learned potential PET-MAD proposed. Each functional has its own relaxations. Of the checks against measurements that bear on such cells, r²SCAN+rVV10 passed none and missed 1, as the members' records say. A doped cell is one arrangement in one shape of cell, either of which can decide the sign of a change."], "agreement": {"margin": 6.1, "all methods": {"on_each_pair's_order": {"agree": 0, "disagree": 2, "too_close_to_tell": 1}}}}, {"quantity": "the gap, in eV", "methods_and_checks": ["DFT in VASP at 0 K, in small ordered cells, from structures that the learned potential PET-MAD proposed. Each functional has its own relaxations, but for the hybrids and any G₀W₀, which are on the r²SCAN+rVV10 structures. Of the checks against measurements that bear on such cells, HSE06 passed 1 and missed none, as the members' records say. A doped cell is one arrangement in one shape of cell, either of which can decide the sign of a change."], "agreement": {"margin": 0.02, "all methods": {"on_each_pair's_order": {"agree": 2, "disagree": 0, "too_close_to_tell": 1}}}}]}